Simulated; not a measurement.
{"formula": "Ca2AlSbO6", "space_group": "P2_1/c", "property": "Seebeck coefficient against doping and temperature", "of": {"carriers": "holes"}, "method": {"name": "Boltzmann equation at a constant relaxation time, on HSE06's bands with spin–orbit coupling, as our own script fitted them to its levels and r²SCAN's", "program": "The DFT code and BoltzTraP2 26.3.1", "known_error": "In our only tests with gaps over 1 eV in r²SCAN, on three oxides and TiCoSb, whose gaps reach 2.2 eV, it fell short of all 14 measured coefficients, typically by a third."}, "notes": ["BoltzTraP2 interpolated the bands from 274 k-points that symmetry leaves distinct, and misses further points near the edges by about 1 meV.", "Each mass is that of one parabolic band with as many holes and the same conductivity or Seebeck coefficient.", "The values without an axis are for grains of all orientations side by side. In so low a symmetry the axes are the conductivity's principal ones, which are found anew at each doping and temperature.", "While one sign of carrier conducts, the coefficient depends on how the relaxation time changes with energy, and not on its length. The second set of values has scattering in proportion to the density of states, which in doped crystals missed measurements by more, nearly always falling short, and sometimes had the wrong sign.", "Doping only moves the Fermi level in the static crystal's bands, which is crude at 10²¹ per cm³. Phonon drag and polarons are left out, and whether the crystal can be so doped or so heated isn't calculated.", "The remaining notes are on the crystal's structure and ground state.", "The gap in r²SCAN is typically 20 to 30% too narrow, by our tests."], "caution": "Some of these results are doubtful; see the notes after them.", "values": {"net_doping_per_cm3": [1e+18, 1e+19, 1e+20, 1e+21], "seebeck_coefficient_microvolt_per_K": {"300 K": [681, 483, 288, 126], "600 K": [787, 589, 392, 205], "900 K": [841, 643, 445, 251]}, "seebeck_coefficient_with_scattering_by_density_of_states_microvolt_per_K": {"300 K": [616, 418, 224, 51], "600 K": [708, 509, 312, 124], "900 K": [768, 569, 371, 179]}, "seebeck_coefficient_by_axis_microvolt_per_K": {"best conducting": {"300 K": [679, 481, 288, 127], "600 K": [784, 586, 389, 201], "900 K": [835, 637, 439, 245]}, "second": {"300 K": [681, 483, 288, 123], "600 K": [781, 582, 385, 198], "900 K": [832, 634, 436, 242]}, "third": {"300 K": [681, 483, 289, 130], "600 K": [799, 601, 404, 220], "900 K": [859, 660, 463, 269]}}, "conductivity_over_relaxation_time_1e18_per_ohm_m_s": {"300 K": [0.012, 0.12, 1.2, 11], "600 K": [0.009, 0.09, 0.89, 8.1], "900 K": [0.0065, 0.065, 0.65, 6.1]}, "conductivity_over_relaxation_time_by_axis_1e18_per_ohm_m_s": {"best conducting": {"300 K": [0.014, 0.14, 1.4, 12], "600 K": [0.01, 0.1, 0.99, 9.0], "900 K": [0.0071, 0.071, 0.7, 6.6]}, "second": {"300 K": [0.014, 0.14, 1.3, 12], "600 K": [0.0096, 0.096, 0.95, 8.5], "900 K": [0.0067, 0.067, 0.67, 6.2]}, "third": {"300 K": [0.0096, 0.096, 0.95, 8.5], "600 K": [0.0074, 0.074, 0.73, 6.8], "900 K": [0.0057, 0.057, 0.57, 5.4]}}, "fermi_level_below_the_valence_band_top_eV": {"300 K": [-0.14, -0.08, -0.02, 0.07], "600 K": [-0.35, -0.23, -0.11, 0.02], "900 K": [-0.59, -0.41, -0.23, -0.04]}, "conductivity_mass_in_electron_masses": {"300 K": [2.3, 2.3, 2.3, 2.6], "600 K": [3.1, 3.1, 3.2, 3.5], "900 K": [4.3, 4.3, 4.4, 4.6]}, "seebeck_mass_in_electron_masses": {"300 K": [4.3, 4.3, 4.3, 4.8], "600 K": [4.9, 4.9, 4.9, 5.0], "900 K": [4.9, 4.9, 4.9, 4.9]}, "highest_power_factor_over_relaxation_time_1e10_W_per_m_K2_s": {"300 K": 17, "600 K": 34, "900 K": 38}, "doping_at_that_power_factor_per_cm3": {"300 K": 1e+21, "600 K": 1e+21, "900 K": 1e+21}, "seebeck_coefficient_at_that_power_factor_microvolt_per_K": {"300 K": 126, "600 K": 205, "900 K": 251}, "gap_of_these_bands_eV": 5.15}, "structure": {"cell": {"a": 5.354, "b": 5.417, "c": 9.285, "beta": 125.07}, "sites": [["Ca", "4e", 0.2407, 0.0394, 0.7493], ["Al", "2a", 0, 0, 0], ["Sb", "2d", 0.5, 0, 0.5], ["O", "4e", 0.1662, 0.2148, 0.4601], ["O", "4e", 0.2464, 0.7075, 0.4603], ["O", "4e", 0.322, 0.0185, 0.2457]], "relaxed_in": "r²SCAN", "starting_structure": "a calculated one from the Alexandria database"}, "ground_state": {"method": "r²SCAN", "program": "dft", "energy_above_hull_meV_per_atom": 0, "magnetic_order": "none"}, "notes_on_the_results": {"notes": ["The bands are r²SCAN's, corrected by a fit to HSE06's own levels at 38 k-points. Near the edges the fit misses a point that is left out of it by about 4 meV, on average.", "The bands have a gap of 5.15 eV, against a gap of 4.13 eV in r²SCAN with spin–orbit coupling.", "Within 0.3 eV of their top, the valence bands have maxima at the zone-boundary point k = (0.5, 0.5, −0.5) (one valley, shared by 2 bands), at Γ (one valley, 0.10 eV lower), at Γ (one valley, 0.14 eV lower) and at the zone-boundary point k = (0, 0, 0.5) (one valley, 0.16 eV lower). Here k is in the reciprocal axes of the conventional cell. Valleys with a barrier of under 15 meV between them count as one.", "The highest power factor is sought among the dopings of 10¹⁷ to 10²¹ per cm³ that give the coefficient the carriers' own sign, and leave the Fermi level within 0.5 eV of the gap. At 300, 600 and 900 K it is still rising at one of those limits."]}, "run_times": {"this_property": ["r²SCAN+SOC single point with band energies, 5 runs (20 atoms, 36 k-points): from 9 s (bands at 8 k-points) to 39 s (bands at 105 k-points) on 16 vCPUs, summing to 1.9 min.", "Gaussian-process model of a hybrid's correction to the bands, 3 runs: 1 to 2 s each on 4 vCPUs (AMD EPYC), summing to 4 s.", "HSE06+SOC single point with band energies, 2 runs (20 atoms, 18 k-points, light settings): 54 s (bands at 12 k-points) and 67 s (bands at 18 k-points) on 16 vCPUs (AMD EPYC).", "BoltzTraP2, band interpolation and Boltzmann transport (20 atoms, 17 bands, 274 irreducible k-points): 5 s on 4 vCPUs (AMD EPYC).", "BoltzTraP2, band interpolation and search for valleys (20 atoms, 17 bands, 274 irreducible k-points): 3 s on 4 vCPUs (AMD EPYC).", "Together these used 63 vCPU-minutes."]}}